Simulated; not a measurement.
{"material": "amorphous SiO₂/largely crystalline HfO₂ with an oxide layer of 50% Mg and 50% Sc, at 10.9×10¹⁴ cations/cm²", "family": "thinner and thicker dipole layers between amorphous silica and largely crystalline hafnia", "design": {"dopant": "Sc", "codopant": "Mg", "share": 50, "cations": 12}, "added_cations_1e14_per_cm2": {"Mg": 5.44, "Sc": 5.44}, "method": "Learned potentials made this structure. NEP89 quenched the two films, and PET-MAD relaxed them, and then, with every mass set to 25 u, melted the middle of the stack at 5000 K, held it at 3200 K for 4.5 ps, cooled it to 1400 K in 9 ps and then to 100 K, and relaxed it. r²SCAN at 500 eV (PAW, Γ point, dipole correction) then relaxed it for up to 12 steps, towards 0.12 eV/Å. Atoms tagged 0 stayed where the potentials put them, and those tagged 2 moved as one body. The undoped stacks' and crystalline oxides' values were calculated beforehand in the DFT code, with the same PAW files. A threshold shift is the vacuum step of a blank, which is the same stack with a layer of HfO₂, less this stack's. The blank's layer has as many cations as this one. What HSE06 adds to the blank is taken from a blank with eight. No cell was tested for whether bonds still join the silica to the hafnia.", "check_against_measurements": "At this dose the method failed its check. With La, Al and Y, mean shifts from the blank were 0.37 V off, where predicting no shift gives 0.29, though the three came out in the measured order. From the stack with no layer, which wasn't the check's zero, they were 0.20 V off. The measured values were interpolated or scaled from other doses, and the other elements and quantities are unchecked at this one. Measured with Mg alone, in other stacks: −0.2 V (Ritzenthaler et al., ICICDT 2015) and −0.5 V (Sato et al., VLSI Symposium 2008), both at unknown doses. Measured with Sc alone, in other stacks: −0.05 V for a whole film of its oxide, with fixed charge taken out (Adachi et al., ECS Transactions 11(4), 157, 2007).", "limits": "There is no silicon channel, gate metal or fixed charge, and the layer was put at the interface by hand. The potentials have no explicit long-range electrostatics. PET-MAD's energies favour large dipoles more than r²SCAN's do, so it probably exaggerates differences between layers. The slab's free faces can set its gap. The melt's height is fixed by an assumed volume for each oxide, which the added thickness mostly repeats.", "note": "This is one small glass. Its step scatters from glass to glass by 0.6 to 1.2 V, depending on the layer, so only the mean of many is a prediction. A state's shares are as the DFT code divides it among the atoms, and another division would give other shares.", "zero_of_the_shifts": "The blank only adds HfO₂ to HfO₂, which should shift nothing, yet its vacuum step lies 0.41 ± 0.05 V from that of the stack with no layer, for an unknown cause. So the zero of these shifts is unsure by about that much, and those from the blank were mostly more negative than the measured ones.", "threshold_shift_of_all_cells_V": {"mean": -0.558, "standard_error": 0.078, "cells": 127, "mean_from_the_stack_with_no_layer": -0.146}, "r2SCAN": {"vacuum_step_hafnia_less_silica_eV": -1.573, "slab_gap_eV": 4.121, "highest_filled_state_shares": {"O": 0.95, "Si": 0.03, "Hf": 0.01, "Sc": 0.01, "Mg": 0.0}, "lowest_empty_state_shares": {"O": 0.44, "Si": 0.0, "Hf": 0.5, "Sc": 0.03, "Mg": 0.03}, "threshold_shift_V": -0.498, "largest_force_left_eV_per_angstrom": 0.05, "dopants": {"Mg": {"effective_coordination_number": 4.56, "oxygen_bond_angstrom": 2.037, "share_of_its_oxygens_on_Si": 0.33, "share_of_its_oxygens_on_Hf": 0.7}, "Sc": {"effective_coordination_number": 4.49, "oxygen_bond_angstrom": 2.06, "share_of_its_oxygens_on_Si": 0.56, "share_of_its_oxygens_on_Hf": 0.36}}, "Si_O_Si_bridges": 39, "oxygens_on_one_Si": 18, "O_O_bonds": 0}, "structure_from_the_learned_potentials": {"cell_angstrom": [10.5, 10.5, 29.0], "elements": "O O O Si O O Si Si O O O O O O Si O O Si Si O O O Si O O Si Si Si Si O O O Si Si O O O O O O O O O Si O Si O O O O O O Si Si Si O Si O Si O Si O O Si O Si Si O O O O O O O Hf Hf O O O Hf O O O Hf O Hf Hf O O O O Hf O Hf O O Hf O Hf O Hf O O Hf O Hf O O O O O O Hf O O O O Hf Hf Hf O O O O O Hf O Hf O O O Hf Hf Hf O O Hf O Hf O O O O O Sc Mg O O O Mg Mg Mg O O O Mg O O O O Mg O Sc O Sc Sc O Sc O Sc O", "tags": "010101000100110001111001111100000010100001110011001100111000000011110011212111122111122221111111211112222122122221112211222111121211211221221121111111111111111111111111111", "positions_angstrom": [[1.491, 1.993, 8.757], [2.561, 4.255, 10.34], [9.067, 2.102, 5.251], [2.905, 5.577, 16.428], [9.126, 8.83, 7.409], [4.893, 5.479, 11.377], [10.117, 4.784, 8.133], [3.852, 3.66, 6.42], [1.049, 8.034, 7.476], [5.454, 8.376, 9.975], [8.272, 7.332, 5.408], [5.706, 0.946, 7.978], [6.887, 2.055, 9.789], [0.261, 10.129, 9.043], [5.2, 6.271, 7.035], [8.322, 10.027, 5.214], [3.523, 3.583, 7.98], [0.921, 0.855, 9.91], [3.433, 4.854, 11.649], [2.018, 8.652, 12.901], [6.988, 8.912, 12.081], [2.605, 4.09, 5.508], [10.39, 8.672, 8.411], [4.526, 8.21, 12.503], [7.841, 6.438, 10.546], [6.992, 2.639, 13.232], [6.359, 9.51, 10.745], [10.022, 1.716, 12.64], [1.323, 4.971, 5.882], [8.034, 4.657, 5.605], [4.728, 7.453, 6.029], [4.507, 6.543, 8.482], [7.152, 0.854, 8.729], [3.943, 8.838, 6.325], [2.854, 8.032, 10.214], [4.949, 4.838, 6.33], [9.979, 4.983, 9.713], [9.481, 3.463, 7.429], [6.614, 1.457, 5.532], [8.233, 0.871, 7.51], [0.058, 4.29, 5.143], [7.417, 10.043, 9.634], [4.091, 2.247, 10.056], [4.031, 7.952, 9.172], [1.112, 4.947, 7.51], [1.286, 8.006, 5.863], [10.346, 1.443, 11.029], [5.92, 2.687, 12.015], [4.82, 10.1, 5.898], [6.773, 6.34, 7.296], [8.526, 2.41, 12.726], [10.193, 7.66, 9.688], [9.26, 3.594, 5.812], [5.319, 1.043, 6.388], [2.83, 3.004, 9.303], [3.592, 2.191, 16.016], [5.524, 1.915, 10.689], [9.29, 6.03, 7.493], [9.034, 8.709, 5.784], [0.013, 8.662, 5.135], [8.076, 6.075, 6.412], [2.578, 8.879, 5.474], [1.52, 6.485, 5.385], [8.101, 0.973, 5.887], [4.405, 6.222, 16.716], [3.211, 7.483, 13.09], [9.414, 6.356, 10.446], [2.577, 6.207, 12.245], [3.565, 8.89, 7.904], [4.25, 2.17, 5.992], [5.328, 0.279, 11.081], [6.782, 3.991, 14.04], [6.755, 5.124, 23.159], [7.033, 3.992, 19.923], [4.043, 5.361, 23.259], [1.442, 6.76, 18.636], [0.639, 2.592, 13.411], [8.548, 10.283, 18.58], [7.995, 7.099, 18.798], [4.16, 1.458, 23.298], [8.067, 0.01, 23.301], [7.095, 4.862, 17.173], [2.586, 0.866, 18.462], [9.395, 8.665, 19.519], [0.083, 0.144, 16.275], [6.825, 7.052, 22.472], [1.261, 3.317, 21.69], [5.122, 7.074, 23.692], [10.341, 3.241, 23.278], [5.386, 8.633, 17.66], [0.443, 10.028, 19.748], [6.812, 10.13, 17.634], [10.269, 5.545, 17.936], [3.773, 8.263, 16.238], [8.123, 1.125, 20.969], [2.421, 6.44, 20.334], [9.418, 8.832, 23.094], [3.222, 9.333, 21.1], [2.82, 2.754, 17.992], [1.862, 6.86, 16.508], [6.72, 3.119, 18.031], [7.884, 7.81, 23.865], [8.17, 5.934, 21.328], [9.033, 4.861, 22.852], [5.55, 1.708, 21.865], [1.333, 10.037, 17.684], [2.574, 1.868, 22.216], [4.753, 5.148, 21.444], [9.062, 3.315, 18.722], [2.189, 4.774, 22.696], [2.838, 10.25, 23.458], [8.342, 8.765, 21.383], [6.245, 3.63, 21.71], [4.806, 3.521, 18.463], [2.83, 8.446, 18.327], [2.316, 3.449, 19.946], [10.116, 6.521, 23.338], [4.033, 8.688, 22.928], [6.237, 6.631, 17.766], [4.522, 8.679, 19.634], [4.49, 3.408, 23.773], [5.351, 10.269, 23.418], [7.878, 3.048, 22.757], [0.109, 8.248, 17.856], [10.403, 6.946, 20.105], [8.971, 5.29, 19.57], [7.691, 9.839, 15.835], [9.244, 1.553, 22.635], [2.368, 9.605, 15.921], [0.065, 0.104, 23.246], [5.083, 9.468, 15.203], [4.815, 0.956, 15.079], [6.687, 10.368, 21.792], [9.859, 3.78, 16.81], [8.418, 2.516, 16.365], [2.736, 7.102, 23.154], [1.547, 10.472, 21.725], [2.599, 5.054, 17.982], [1.153, 6.579, 21.947], [5.658, 8.522, 21.525], [0.195, 1.632, 21.128], [10.269, 4.688, 21.153], [0.695, 8.548, 22.061], [5.968, 10.124, 19.659], [6.929, 8.623, 14.423], [8.901, 0.835, 15.405], [3.402, 3.735, 12.779], [6.032, 1.351, 17.187], [3.516, 7.131, 14.604], [9.462, 1.373, 19.539], [1.316, 7.474, 11.177], [10.293, 6.967, 16.284], [2.495, 4.538, 15.34], [1.002, 2.842, 17.097], [3.524, 0.882, 13.572], [9.522, 6.585, 13.575], [6.543, 1.381, 14.18], [10.231, 6.482, 11.836], [2.151, 0.324, 10.795], [9.434, 5.349, 15.332], [3.785, 5.036, 19.709], [10.133, 8.039, 14.685], [3.412, 10.07, 12.009], [6.834, 7.246, 15.942], [0.701, 9.616, 14.531], [7.408, 5.448, 15.08], [7.499, 6.767, 13.506], [2.456, 2.894, 14.192], [9.866, 0.359, 13.58], [6.295, 6.83, 11.716], [5.066, 6.769, 19.407]]}, "structure_after_r2SCAN": {"cell_angstrom": [10.5, 10.5, 29.0], "elements": "O O O Si O O Si Si O O O O O O Si O O Si Si O O O Si O O Si Si Si Si O O O Si Si O O O O O O O O O Si O Si O O O O O O Si Si Si O Si O Si O Si O O Si O Si Si O O O O O O O Hf Hf O O O Hf O O O Hf O Hf Hf O O O O Hf O Hf O O Hf O Hf O Hf O O Hf O Hf O O O O O O Hf O O O O Hf Hf Hf O O O O O Hf O Hf O O O Hf Hf Hf O O Hf O Hf O O O O O Sc Mg O O O Mg Mg Mg O O O Mg O O O O Mg O Sc O Sc Sc O Sc O Sc O", "tags": "010101000100110001111001111100000010100001110011001100111000000011110011212111122111122221111111211112222122122221112211222111121211211221221121111111111111111111111111111", "positions_angstrom": [[1.491, 1.993, 8.757], [2.463, 4.169, 10.268], [9.067, 2.102, 5.251], [2.539, 5.079, 16.276], [9.126, 8.83, 7.409], [4.823, 5.268, 11.254], [10.117, 4.784, 8.133], [3.852, 3.66, 6.42], [1.049, 8.034, 7.476], [5.452, 8.303, 9.944], [8.272, 7.332, 5.408], [5.706, 0.946, 7.978], [6.853, 2.02, 9.815], [0.255, 10.128, 8.997], [5.2, 6.271, 7.035], [8.322, 10.027, 5.214], [3.523, 3.583, 7.98], [0.842, 0.868, 9.88], [3.347, 4.698, 11.568], [1.971, 8.478, 12.783], [6.934, 8.743, 12.028], [2.605, 4.09, 5.508], [10.39, 8.672, 8.411], [4.552, 7.968, 12.581], [7.801, 6.386, 10.364], [6.803, 2.268, 13.263], [6.366, 9.43, 10.714], [9.816, 1.473, 12.549], [1.323, 4.971, 5.882], [8.034, 4.657, 5.605], [4.728, 7.453, 6.029], [4.507, 6.543, 8.482], [7.152, 0.854, 8.729], [3.943, 8.838, 6.325], [2.877, 8.106, 10.247], [4.949, 4.838, 6.33], [9.985, 4.952, 9.705], [9.481, 3.463, 7.429], [6.614, 1.457, 5.532], [8.233, 0.871, 7.51], [0.058, 4.29, 5.143], [7.408, 10.016, 9.616], [4.046, 2.158, 10.0], [4.022, 7.948, 9.155], [1.112, 4.947, 7.51], [1.286, 8.006, 5.863], [10.154, 1.37, 10.916], [5.78, 2.505, 12.034], [4.82, 10.1, 5.898], [6.773, 6.34, 7.296], [8.353, 2.241, 12.747], [10.195, 7.641, 9.665], [9.26, 3.594, 5.812], [5.319, 1.043, 6.388], [2.808, 2.945, 9.258], [3.331, 1.812, 15.858], [5.455, 1.806, 10.657], [9.29, 6.03, 7.493], [9.034, 8.709, 5.784], [0.013, 8.662, 5.135], [8.076, 6.075, 6.412], [2.578, 8.879, 5.474], [1.52, 6.485, 5.385], [8.101, 0.973, 5.887], [4.025, 5.714, 16.562], [3.133, 7.291, 12.995], [9.373, 6.33, 10.375], [2.522, 6.087, 12.053], [3.565, 8.89, 7.904], [4.25, 2.17, 5.992], [5.272, 0.156, 10.996], [6.373, 3.419, 14.282], [6.352, 4.548, 22.946], [6.679, 3.408, 19.733], [3.64, 4.785, 23.045], [1.06, 6.238, 18.454], [0.476, 2.256, 13.334], [8.137, 9.737, 18.366], [7.612, 6.608, 18.587], [3.757, 0.882, 23.085], [7.664, -0.567, 23.087], [6.815, 4.415, 17.014], [2.235, 0.328, 18.256], [8.975, 8.111, 19.298], [-0.328, -0.312, 16.096], [6.422, 6.475, 22.259], [0.858, 2.741, 21.476], [4.719, 6.498, 23.478], [9.938, 2.665, 23.065], [5.004, 8.099, 17.515], [0.041, 9.488, 19.547], [6.421, 9.592, 17.416], [9.909, 5.022, 17.729], [3.376, 7.818, 16.149], [7.729, 0.545, 20.761], [2.037, 5.888, 20.139], [9.015, 8.255, 22.88], [2.816, 8.768, 20.898], [2.476, 2.224, 17.822], [1.527, 6.381, 16.337], [6.409, 2.648, 17.813], [7.481, 7.233, 23.652], [7.767, 5.358, 21.114], [8.63, 4.285, 22.639], [5.147, 1.132, 21.652], [0.904, 9.549, 17.504], [2.171, 1.291, 22.003], [4.35, 4.572, 21.23], [8.704, 2.798, 18.497], [1.786, 4.197, 22.482], [2.435, 9.674, 23.244], [7.939, 8.188, 21.17], [5.842, 3.053, 21.497], [4.482, 3.026, 18.263], [2.435, 7.936, 18.172], [1.964, 2.893, 19.76], [9.714, 5.945, 23.125], [3.63, 8.112, 22.715], [5.839, 6.115, 17.567], [4.138, 8.133, 19.457], [4.088, 2.832, 23.56], [4.948, 9.692, 23.205], [7.475, 2.472, 22.544], [-0.275, 7.734, 17.659], [10.007, 6.399, 19.901], [8.59, 4.757, 19.349], [7.312, 9.31, 15.627], [8.842, 0.977, 22.422], [1.948, 9.113, 15.774], [-0.338, -0.473, 23.032], [4.676, 9.167, 15.218], [4.658, 0.632, 14.993], [6.284, 9.792, 21.579], [9.551, 3.276, 16.578], [8.11, 2.02, 16.162], [2.333, 6.525, 22.941], [1.144, 9.895, 21.512], [2.206, 4.53, 17.804], [0.75, 6.002, 21.733], [5.255, 7.946, 21.312], [-0.211, 1.073, 20.914], [9.879, 4.125, 20.931], [0.292, 7.971, 21.848], [5.563, 9.594, 19.469], [6.407, 8.207, 14.212], [8.483, 0.337, 15.156], [3.271, 3.577, 12.682], [5.73, 0.863, 16.98], [3.272, 6.778, 14.474], [9.05, 0.831, 19.324], [1.261, 7.391, 11.11], [9.991, 6.508, 16.073], [2.083, 4.104, 15.155], [0.665, 2.317, 16.941], [3.438, 0.645, 13.417], [9.242, 6.246, 13.421], [6.436, 0.852, 14.001], [10.138, 6.436, 11.782], [2.033, 0.349, 10.817], [9.099, 4.936, 15.117], [3.416, 4.506, 19.497], [9.915, 7.647, 14.525], [3.31, 9.895, 11.846], [6.344, 6.784, 15.715], [0.401, 9.261, 14.367], [7.09, 5.073, 14.897], [7.212, 6.378, 13.297], [2.324, 2.525, 13.985], [9.619, 0.048, 13.349], [6.2, 6.647, 11.495], [4.693, 6.219, 19.22]]}, "run_times": ["melt and quench of 2 cells with the learned potential PET-MAD, 64 runs (171 atoms): 2,186 to 6,576 s each on 4 vCPUs (AMD EPYC, Intel Xeon).", "r²SCAN relaxation, 127 runs (171 atoms): 106 to 808 s each on 16 vCPUs (AMD EPYC, Intel Xeon).", "HSE06 single point, 4 runs (171 atoms): 643 to 748 s each on 16 vCPUs (AMD EPYC)."]}